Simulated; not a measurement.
{"formula": "SrCa2Sc6O12", "space_group": "P-3", "property": "spin–orbit splittings at the band edges", "method": {"name": "r²SCAN with spin–orbit coupling", "program": "dft", "known_error": "In our tests on 11 semiconductors with no atom heavier than tellurium, r²SCAN's split-off energies were typically 5% under the measured ones (in Carrier and Wei, arXiv:cond-mat/0403409), while its gaps are usually too narrow, and its spin splittings have had only one test against measurement (Sakano et al., arXiv:1205.3005)."}, "notes": ["The bands, and so the gap, were made self-consistent with spin–orbit coupling, with no atom moved.", "The crystal has an inversion, which with time reversal keeps every level twofold, so no band's spins are split.", "The remaining notes are on the crystal's structure and ground state.", "The gap in r²SCAN is typically 20 to 30% too narrow, by our tests."], "values": {"r²SCAN_gap_without_the_coupling_eV": 3.52, "r²SCAN_gap_with_the_coupling_eV": 3.51, "valence_top_at": "Γ", "conduction_bottom_at": "Γ", "valence_spin_splitting_meV": 0, "valence_spin_splitting_coefficient_α_eV_Å": 0, "conduction_spin_splitting_meV": 0, "conduction_spin_splitting_coefficient_α_eV_Å": 0}, "structure": {"cell": {"a": 9.632, "c": 3.164}, "sites": [["Sr", "1a", 0, 0, 0], ["Ca", "2d", "1/3", "2/3", 0.2483], ["Sc", "6g", 0.002, 0.3501, 0.2552], ["O", "6g", 0.1078, 0.8099, 0.2467], ["O", "6g", 0.1275, 0.525, 0.7498]], "relaxed_in": "r²SCAN", "starting_structure": "a calculated one from the Materials Project"}, "ground_state": {"method": "r²SCAN", "program": "dft", "energy_above_hull_meV_per_atom": 30, "magnetic_order": "none"}, "notes_on_the_results": {"notes": ["Without the coupling, neither edge is a threefold level that lies clear of the other bands, so no split-off energy is given."]}, "run_times": {"this_property": ["r²SCAN+SOC single point with band energies (21 atoms, 45 k-points, with a search for the band edges over many further k-points): 29 s on 16 vCPUs (AMD EPYC)."]}}